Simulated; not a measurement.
{"formula": "SrOsF6", "space_group": "P-1", "property": "magnetic ordering temperature, exchange couplings and magnons", "method": {"name": "r²SCAN fit to collinear orders' energies, with a classical Monte Carlo", "program": "The DFT code and UppASD 6.0.2", "known_error": "On insulators in our tests, it came within a quarter of the measured ordering temperature for 8 of 17, and was mostly too high."}, "notes": ["These values belong to the calculated collinear order, which may well not be the real one, and another order would have others.", "The couplings are from the energies of collinear orders, with the relaxed crystal held. 22 runs were made, in cells of up to 32 atoms. The k-meshes have 48 to 80 points.", "The model leaves out anisotropy, which can hold a collinear order against a small gain.", "The Curie–Weiss temperature is much rougher than an ordering temperature, and can have the wrong sign where couplings compete.", "A coupling's neighbours are the number of such pairs that an atom of its first site has, on average.", "With the same couplings, quantum spins S would have mean-field and Curie–Weiss temperatures (S + 1)/S times as large as these classical ones.", "The values leave out spin–orbit coupling.", "The remaining notes are on the crystal's structure and ground state.", "The magnetic orders were compared without spin–orbit coupling, which is strong on Os, and can change which is lowest.", "r²SCAN can choose the wrong magnetic order, or give one to a crystal that really has none."], "caution": "Some of these results are doubtful; see the notes after them.", "values": {"neel_temperature_K": null, "mean_field_temperature_K": null, "curie_weiss_temperature_K": -3.1, "model_keeps_the_order": false, "magnon_bandwidth_meV": null, "mean_spins_with_what_they_induce_μB": {"Os": 2.0}, "chief_couplings": [{"pair": "Os–Os", "distance_Å": 4.63, "neighbours": 2, "spins": "opposed", "J_meV": -0.28}, {"pair": "Os–Os", "distance_Å": 4.66, "neighbours": 2, "spins": "opposed", "J_meV": -0.12}, {"pair": "Os–Os", "distance_Å": 4.95, "neighbours": 2, "spins": "opposed", "J_meV": 0.03}, {"pair": "Os–Os", "distance_Å": 6.09, "neighbours": 2, "spins": "parallel", "J_meV": -0.02}, {"pair": "Os–Os", "distance_Å": 6.33, "neighbours": 2, "spins": "parallel", "J_meV": 0.05}, {"pair": "Os–Os", "distance_Å": 6.39, "neighbours": 2, "spins": "parallel", "J_meV": -0.05}, {"pair": "Os–Os", "distance_Å": 7.01, "neighbours": 2, "spins": "parallel", "J_meV": 0.0}, {"pair": "Os–Os", "distance_Å": 7.1, "neighbours": 2, "spins": "opposed", "J_meV": -0.02}, {"pair": "Os–Os", "distance_Å": 7.18, "neighbours": 2, "spins": "parallel", "J_meV": 0.0}, {"pair": "Os–Os", "distance_Å": 7.2, "neighbours": 2, "spins": "parallel", "J_meV": 0.0}, {"pair": "Os–Os", "distance_Å": 9.26, "neighbours": 2, "spins": "parallel", "J_meV": 0.0}]}, "structure": {"cell": {"a": 4.629, "b": 4.658, "c": 4.949, "alpha": 96.63, "beta": 97.39, "gamma": 98.04}, "sites": [["Sr", "1a", 0, 0, 0], ["Os", "1h", 0.5, 0.5, 0.5], ["F", "2i", 0.1579, 0.2622, 0.5744], ["F", "2i", 0.2529, 0.5534, 0.16], ["F", "2i", 0.4449, 0.8445, 0.7488]], "relaxed_in": "r²SCAN", "starting_structure": "a calculated one, made by putting other elements into a structure from the Materials Project or the Crystallography Open Database and relaxing it with the learned potential PET-OMat"}, "ground_state": {"method": "r²SCAN", "program": "dft", "energy_above_hull_meV_per_atom": 0, "magnetic_order": "antiferromagnetic", "kind_of_order_is_decided_in_this_method": false}, "notes_on_the_results": {"notes": ["Some of its fitted couplings may be false, so none of these values can be relied on.", "They are fitted to E = −Σ J e·e over pairs of unit vectors, so a positive J favours parallel spins. There are 11 couplings, out to 9.3 Å, which take in those of longer bonds. The fit has no separate term for 3 bonds within that reach, the shortest at 8.53 Å, so their couplings are either missing or taken in by others. The fit misses the energies by 0.00 meV per spin, where those energies span 0.81 meV per spin.", "All of one atom's couplings add up to: Os +0.76 meV. In such a sum each counts as positive where it favours this order. In the model, parallel spins lie 0.78 meV per spin above this order, with the structure held.", "Cooled in UppASD, the model ends in a spiral or canted state, 0.02 meV per spin below this order. That gain is 4.4% of the cooled state's energy. In that state the Os–Os pairs at 6.33 Å that are parallel in this order have a mean cosine of +0.12, and the Os–Os pairs at 6.39 Å that are parallel in this order have a mean cosine of −0.38.", "In a classical Monte Carlo (UppASD) the cooled state orders at 1.5 K, against 3.1 K in mean field. Since that state isn't the collinear order that was calculated, neither of its temperatures is given as a value.", "The fit has strong couplings of opposite signs at about 6.3 Å. They may stand in for a longer bond that it lacks, in which case its ordering temperature and magnons may be far off.", "The remaining notes are on the crystal's structure and ground state.", "The crystal's relaxation began in space group R-3 with 8 atoms in the primitive cell, and didn't keep that symmetry.", "The magnetic order is undecided, since the lowest states are too close to rank with confidence.", "The gap depends on the order: in r²SCAN and on the same k-points, another state, with a net moment of 2.0 μB per formula unit, has a gap that is 0.17 eV narrower.", "Without a U, the gap in r²SCAN of a compound with moments on an open d shell can be several times too narrow.", "By the formula's charges, its Os has four 5d electrons, and in an octahedron spin–orbit coupling usually leaves such an ion with no moment (J = 0). So the real crystal may well have no moments on Os, and no order of them. In our tests K₂OsBr₆ and Ba₂YIrO₆ kept their moments even with the coupling, though both are really non-magnetic (Warzanowski et al., doi:10.1103/PhysRevB.108.125120, 2023; and Hammerath et al., arXiv:1707.06027, 2017)."]}, "run_times": {"this_property": ["r²SCAN single point, 22 runs (spin-polarised): from 11 s (16 atoms, 80 k-points) to 29 s (32 atoms, 48 k-points) on 16 vCPUs (Intel Xeon), summing to 6.7 min.", "UppASD, classical Heisenberg Monte Carlo temperature scan with the model's ground state (2 spins and 22 couplings per cell, supercells of some thousands of spins): 38 s on 16 vCPUs (AMD EPYC).", "Together these used 1.9 vCPU-hours."]}}